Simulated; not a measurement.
{"formula": "Tl2VI4Br2", "space_group": "C2/m", "property": "effective masses", "method": {"name": "r²SCAN+U+rVV10 without spin–orbit coupling or phonons, as the bare bands' conductivity masses, averaged over each edge's carriers at 300 K", "program": "The DFT code and BoltzTraP2 26.3.1"}, "notes": ["A carrier's mass is the harmonic mean over directions.", "The distance to the next band is the least at one k-point, among the states within 0.1 eV of the edge.", "A density-of-states mass is that of one band with both spins which would hold as many carriers.", "Spin–orbit coupling on its heavy atoms can change the masses markedly.", "The moments are held in their order, which a real crystal may have lost at 300 K. Another order, even of nearly the same energy, can halve or double a heavy mass.", "These masses can depend strongly on the U, and with the same U two codes differed by a quarter in one of our tests. Real carriers in such a crystal may hop as small polarons, which are left out.", "Coordinates of k are in the reciprocal axes of the conventional cell.", "The remaining notes are on the crystal's structure and ground state.", "In our tests on five chlorides and bromides, the gap in r²SCAN with a U was up to 1.5 eV too narrow.", "With spin–orbit coupling a gap in r²SCAN+U+rVV10 is usually too narrow, so it needn't be nearer the real one than the gap without.", "r²SCAN+U+rVV10 can choose the wrong magnetic order, or give one to a crystal that really has none."], "caution": "Some of these results are doubtful; see the notes after them.", "values": {"electron_mass_mₑ": 3.0, "electron_masses_by_direction_mₑ": {"at 9° from a": 1.9, "at 9° from the normal to the ab plane": 4.1, "along b": 4.6}, "electron_density_of_states_mass_mₑ": 3.1, "effective_density_of_conduction_states_at_300_K_per_cm3": 1.4e+20, "conduction_bottom_at": "Γ", "distance_to_the_next_conduction_band_of_its_spin_eV": 0.0, "distance_to_the_conduction_bottom_of_the_other_spin_eV": 1.22, "hole_mass_mₑ": 1.2, "hole_masses_by_direction_mₑ": {"along b": 0.74, "at 2° from c": 1.8, "at 2° from the normal to the bc plane": 1.9}, "hole_density_of_states_mass_mₑ": 1.9, "effective_density_of_valence_states_at_300_K_per_cm3": 6.5e+19, "valence_top_at": "near k = (0.29, 0, 0.29)", "distance_to_the_next_valence_band_of_its_spin_eV": 0.12, "distance_to_the_valence_top_of_the_other_spin_eV": 0.04}, "structure": {"cell": {"a": 12.334, "b": 7.919, "c": 6.246, "beta": 94.46}, "sites": [["Tl", "4i", 0.3538, 0, 0.754], ["V", "2a", 0, 0, 0], ["I", "8j", 0.1081, 0.2501, 0.7899], ["Br", "4i", 0.1408, 0, 0.2835]], "relaxed_in": "r²SCAN+U+rVV10 (U = 1 eV on V)", "starting_structure": "a calculated one from the Alexandria database"}, "ground_state": {"method": "r²SCAN+U+rVV10", "program": "dft", "energy_above_hull_meV_per_atom": 98, "magnetic_order": "ferromagnetic", "kind_of_order_is_decided_in_this_method": false}, "notes_on_the_results": {"notes": ["The gap of these bands, 0.40 eV, is well under HSE06's, 1.12, but HSE06 can overstate the gaps of such compounds, so either may be the nearer.", "The real crystal may be a metal, without these band edges.", "The remaining notes are on the crystal's structure and ground state.", "The crystal's strongest bonds, judged by their lengths, formed layers before its relaxation, and now form a three-dimensional network.", "The magnetic order is undecided, since the lowest states are too close to rank with confidence."], "on_the_method": {"known_error": "We have no test on magnets or on bands as narrow as its electrons', whose masses depend strongly on the functional and the U, and whose real carriers often hop as small polarons."}}, "run_times": {"this_property": ["r²SCAN+U+rVV10 single point with band energies, 6 runs (9 atoms, 192 k-points, spin-polarised): from 11 s (bands at 1 k-point) to 62 s (bands at 320 k-points) on 16 vCPUs, summing to 4.2 min.", "BoltzTraP2, band interpolation and Boltzmann transport (9 atoms, 12 bands, 570 irreducible k-points): 8 s on 4 vCPUs (Intel Xeon).", "Together these used 69 vCPU-minutes."]}}